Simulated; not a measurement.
{"formula": "CaYIrO6", "space_group": "P-31c", "property": "relaxed structure and formation energy", "method": {"name": "r²SCAN", "program": "Our DFT code, and our DFT code for spin–orbit coupling, in r²SCAN's locally collinear form", "known_error": "On oxides and halides in our tests, it missed measured formation enthalpies by 0.07 eV per atom and volumes by 1% on average. Its competing phases and elements may have used any of our builds. Put on one zero, their energies agreed within 0.13 meV per atom in nine of ten, but about one magnetic run in fifty ended in another state."}, "notes": ["A learned potential took the relaxation's first steps, and DFT finished it. No distortion of lower symmetry was looked for, except any that an order of spins or orbitals brings, so the crystal may be unstable against one.", "The values with spin–orbit coupling rest on a further run, with no atom moved and the spins started along c. All the others leave it out. In our tests on six compounds, our DFT code and VASP differed by 0.01 eV per atom on average in the coupling's effect on the formation energy.", "The hull is built from a list of measured and predicted phases of these elements, in the same method. Most of those were relaxed by a learned potential and then loosely by DFT, which in a few left the potential's cell as it was.", "In our tests the cohesive energies of 22 transition metals missed by 0.4 eV per atom on average, and a compound carries its elements' errors in proportion.", "The states at the Fermi level are averaged over about 0.1 eV.", "The formation energy is relative to fcc Ca, hcp Y (ferromagnetic in r²SCAN, unlike the real metal; the moments lower that metal by about 40 meV per Y atom), fcc Ir and O₂ molecules.", "Our list of phases has no other structure of this formula, so none was compared.", "Without a U, r²SCAN can turn an insulating oxide or halide with moments into a metal.", "The magnetic orders were compared without spin–orbit coupling, which is strong on Ir, and can change which is lowest.", "r²SCAN can give a metal moments that are too large, or that the real one lacks, and can choose the wrong order."], "caution": "Some of these results are doubtful; see the notes after them.", "structure": {"cell": {"a": 5.511, "c": 9.372}, "sites": [["Ca", "2b", 0, 0, 0], ["Y", "2c", "1/3", "2/3", 0.25], ["Ir", "2d", "2/3", "1/3", 0.25], ["O", "12i", 0.0471, 0.383, 0.636]], "relaxed_in": "r²SCAN", "before_relaxation": {"source": "a calculated one from the Alexandria database", "space_group": "P-31c", "cell": {"a": 5.56, "c": 9.574}, "sites": [["Ca", "2b", 0, 0, 0], ["Y", "2c", "1/3", "2/3", 0.25], ["Ir", "2d", "2/3", "1/3", 0.25], ["O", "12i", 0.0455, 0.3813, 0.6366]]}}, "values": {"formation_energy_eV_per_atom": -2.072, "energy_above_hull_meV_per_atom": 119, "cohesive_energy_eV_per_atom": 5.45, "band_gap_eV": 0.0, "states_at_fermi_level_per_eV_per_atom": 0.38, "unenhanced_sommerfeld_coefficient_mJ_per_K2_per_mol_of_atoms": 0.89, "density_g_per_cm3": 5.62, "volume_Å3_per_atom": 13.7, "magnetic_order": "ferromagnetic", "kind_of_order_is_decided_in_this_method": true, "net_moment_μB_per_formula_unit": 2.0, "formation_energy_with_spin_orbit_eV_per_atom": -2.082, "band_gap_with_spin_orbit_eV": 0.0, "states_at_fermi_level_with_spin_orbit_per_eV_per_atom": 0.39, "dimensions_of_bonding": 3, "is_polar": false, "nearest_neighbours_Å": {"Ir–O": 1.9, "Y–O": 2.24, "Ca–O": 2.37}, "neighbours": {"Ca": "6 O at 2.37 Å [CaO₆ octahedron, angles 86 to 94°]", "Y": "6 O at 2.24 Å [YO₆ octahedron, angles 72 to 99°]", "Ir": "6 O at 1.90 Å [IrO₆ octahedron]", "O": "1 Ir at 1.90 Å, 1 Y at 2.24 Å and 1 Ca at 2.37 Å"}, "shortest_distances_of_other_pairs_Å": {"Y–Ir": 3.18, "Ca–Y": 3.95, "Ca–Ir": 3.95}, "lowest_mixture_of_other_formulas": [{"formula": "Ca2Ir2O7", "space_group": "Fd-3m", "share_of_atoms": 0.458, "formation_energy_eV_per_atom": -1.795, "structure_is_from": "Alexandria"}, {"formula": "Y6IrO12", "space_group": "R-3", "share_of_atoms": 0.352, "formation_energy_eV_per_atom": -3.258, "structure_is_from": "Alexandria"}, {"formula": "O2", "space_group": "C2/m", "share_of_atoms": 0.097, "formation_energy_eV_per_atom": -0.028, "structure_is_from": "the Materials Project"}, {"formula": "Ca3IrO6", "space_group": "R-3", "share_of_atoms": 0.093, "formation_energy_eV_per_atom": -2.364, "structure_is_from": "OQMD"}], "energy_above_that_mixture_meV_per_atom": 119}, "notes_on_the_results": {"notes": ["Through its 6 O, Ca shares corners with 6 Y and 6 Ir. Through its 6 O, Y shares edges with 3 Ir, and corners with 6 Ca. Through its 6 O, Ir shares edges with 3 Y, and corners with 6 Ca.", "The Ir ions lie on a symmetry axis and, by a rough count from the net moment, may have their d level partly filled. Uniform strains that split it led to no clearly lower state, but no run started from a Jahn–Teller distortion that alternates from ion to ion. So r²SCAN could have missed a gap that needs such a distortion, or an order of the orbitals or charges.", "With spin–orbit coupling, Ir's spin density can point many ways within each atom, and r²SCAN has no unique form for that. The run with it takes the locally collinear form, which follows the spin's direction at each point. The gap and Ir's spin can depend strongly on that choice, and on the code. The projected form, which is our DFT code's default and takes only the spin along one axis, tends to give narrower gaps, and the multicollinear form wider ones. None is known to be the most accurate. We haven't tested this form's energies or densities of states against another code."]}, "run_times": {"relaxation_and_ground_state": ["The learned potential PET-MAD, first guess at the structure, which DFT may not use (18 atoms): 12 s on 4 vCPUs (AMD EPYC).", "Our DFT code, r²SCAN single point, 3 runs (18 atoms): from 11 s (144 k-points, light settings) to 14 s (48 k-points, spin-polarised) on 4 vCPUs (AMD EPYC), summing to 38 s.", "Our DFT code, r²SCAN single point, 12 runs (spin-polarised): from 8 s (18 atoms, 144 k-points, light settings) to 69 s (36 atoms, 300 k-points) on 16 vCPUs, summing to 4.9 min.", "Our DFT code, r²SCAN relaxation, 3 runs (18 atoms, spin-polarised): from 18 s (196 k-points, 6 steps) to 39 s (180 k-points, 7 steps) on 16 vCPUs (AMD EPYC), summing to 85 s.", "Our DFT code, r²SCAN single point with band energies, 2 runs (18 atoms, 600 k-points, spin-polarised): 22 s (bands at 3 k-points) and 32 s (bands at 123 k-points) on 16 vCPUs (AMD EPYC).", "Our DFT code, r²SCAN single point (18 atoms, 75 k-points, with the density of states on a finer mesh, spin-polarised): 61 s on 4 vCPUs (Intel Xeon).", "Our DFT code, r²SCAN+SOC single point (18 atoms, 75 k-points, with the density of states on a finer mesh): 8.2 min on 4 vCPUs (Intel Xeon).", "Together these used 2.6 vCPU-hours."]}}